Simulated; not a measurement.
{"formula": "TiAu4", "space_group": "I4/m", "property": "lattice thermal conductivity", "of": {"temperature_K": 300}, "method": {"name": "the phonons' Boltzmann equation with three-phonon, four-phonon and isotope scattering but none by electrons or spins, and wave-like tunnelling between branches, on forces from r²SCAN", "program": "The DFT code, phono3py 4.13 and FourPhonon 1.3, with our own scripts for the force constants", "known_error": "In our test on six metals, against the lattice's part in published calculations that have the electrons' scattering, three came within 15% and three were about 2 to 4 times too high, and four carbides and nitrides that we checked for their high values were 4 to 9 times too high."}, "notes": ["The conductivity is a mean over directions, for the perfect lattice as it is at 0 K, whether or not that survives to this temperature.", "The force constants were fitted to the forces in 80 randomly displaced supercells, without the long-range forces of Born charges, which need a gap.", "The forces are those of its antiferromagnetic order at 0 K. Heat that the spins carry is left out, and so is their scattering of phonons.", "In r²SCAN the crystal has no gap, or one of under 0.1 eV. Heat that electrons carry, which is most of a good metal's, is left out, and so is their scattering of phonons. In our test, InAs, InSb and black phosphorus, whose calculated gaps are under 0.1 eV, came within 13% of their measured conductivities. Cu, TiC and θ-TaN came within 15% of the lattice's part in published calculations that have that scattering, but W was 4 times as high. Al was about 2 to 3.5 times as high as published even without it.", "The strongest bonds set the cubic forces' share, which says little of a loosely held atom.", "The carriers' medians are weighted by the heat that each mode carries, and that of the free path needn't be the product of the other two. These medians follow whichever modes still carry the heat, so more scattering can raise them.", "Branches are counted from the lowest at each wavevector.", "The phonons' mesh has 2,754 wavevectors, and a listed mode's share of the heat is that of all its equivalent wavevectors together. The modes nearest Γ also stand for the longer waves that the mesh misses, so their shares, and those of the lowest frequencies, depend on the mesh.", "Tunnelling between branches is in the conductivity, and is left out of the shares of the heat and of the medians. Tunnelling isn't calculated again for any figure in grains, with one isotope or without four-phonon scattering.", "The grains' walls are taken to scatter every phonon.", "The heat capacity and the diffusivity too are the vibrations' alone.", "The supercells' electrons are smeared by 0.2 eV, which weakens any anomaly that comes from the Fermi surface.", "Wavevectors q are in the reciprocal axes of the conventional cell.", "The values leave out spin–orbit coupling."], "caution": "The crystal's structure or ground state is in some doubt; see the notes after the results.", "structure": {"cell": {"a": 6.511, "c": 4.008}, "sites": [["Ti", "2a", 0, 0, 0], ["Au", "8h", 0.2061, 0.3949, 0]], "relaxed_in": "r²SCAN", "starting_structure": "a calculated one from the Materials Project"}, "values": {"conductivity_W_per_m_K": 2.5, "conductivity_by_axis_W_per_m_K": {"a": 2.4, "b": 2.4, "c": 2.6}, "isotopically_pure_conductivity_W_per_m_K": 2.5, "conductivity_in_100_nm_grains_W_per_m_K": 2.0, "lattice_thermal_diffusivity_mm2_per_s": 1.0, "isochoric_heat_capacity_MJ_per_m3_K": 2.37, "heat_carriers": {"median_free_path_nm": 11, "median_speed_km_per_s": 1.5, "median_lifetime_ps": 6.4, "percent_of_heat_capacity_that_carries_half_the_heat": 2.2}, "frequency_below_which_heat_is_carried_cm-1": {"50%": 45, "90%": 102}, "percent_of_heat_by_frequency_cm-1": {"0 to 20": 17, "20 to 40": 25, "40 to 60": 24, "60 to 80": 12, "80 to 100": 11, "100 to 120": 6, "120 to 140": 2, "over 140": 3}, "percent_of_heat_by_branch": {"1": 23, "2": 18, "3": 28, "4": 6, "5": 4, "6": 6, "7 to 15": 16}, "modes_that_carry_the_most_heat": [{"branch": 3, "at": "q = (1/9, 0, 0)", "equivalent_wavevectors": 4, "frequency_cm-1": 20, "speed_km_per_s": 3.4, "lifetime_ps": 68, "percent_of_heat": 4.7}, {"branch": 3, "at": "q = (1/9, 0, 1/17)", "equivalent_wavevectors": 8, "frequency_cm-1": 28, "speed_km_per_s": 3.6, "lifetime_ps": 27, "percent_of_heat": 3.3}, {"branch": 3, "at": "q = (0, 0, 1/17)", "equivalent_wavevectors": 2, "frequency_cm-1": 16, "speed_km_per_s": 3.3, "lifetime_ps": 120, "percent_of_heat": 2.9}, {"branch": 3, "at": "q = (1/9, 1/9, 0)", "equivalent_wavevectors": 4, "frequency_cm-1": 28, "speed_km_per_s": 3.4, "lifetime_ps": 39, "percent_of_heat": 2.2}, {"branch": 3, "at": "q = (1/9, 1/9, 1/17)", "equivalent_wavevectors": 8, "frequency_cm-1": 34, "speed_km_per_s": 3.5, "lifetime_ps": 18, "percent_of_heat": 1.9}, {"branch": 3, "at": "q = (1/9, 0, 2/17)", "equivalent_wavevectors": 8, "frequency_cm-1": 40, "speed_km_per_s": 3.4, "lifetime_ps": 14, "percent_of_heat": 1.2}, {"branch": 1, "at": "q = (1/9, 0, 0)", "equivalent_wavevectors": 4, "frequency_cm-1": 9, "speed_km_per_s": 1.6, "lifetime_ps": 71, "percent_of_heat": 1.1}, {"branch": 2, "at": "q = (1/9, 0, 1/17)", "equivalent_wavevectors": 8, "frequency_cm-1": 13, "speed_km_per_s": 1.8, "lifetime_ps": 34, "percent_of_heat": 1.1}], "heat_capacity_weighted_anharmonic_linewidth_percent_of_frequency": 2.2, "cubic_forces_at_classical_thermal_displacements_percent_of_harmonic": 19, "four_phonon_percent_of_heat_carrying_phonons_scattering": 12, "tunnelling_percent_of_conductivity": 5}, "ground_state": {"method": "r²SCAN", "program": "dft", "energy_above_hull_meV_per_atom": 0, "magnetic_order": "antiferromagnetic"}, "notes_on_the_results": {"notes": ["The conductivity would be 14% higher without four-phonon scattering, and unchanged in the relaxation-time approximation.", "Our own correction for the longest sound waves, which phono3py's mesh samples poorly, gives 8% of the conductivity.", "A separate calculation of its harmonic spectrum, by frozen waves, found no imaginary mode at its own wavevectors.", "The remaining notes are on the crystal's structure and ground state.", "Learned potentials relaxed some other structures of this formula and put them higher, and DFT didn't calculate them, so one may still be lower.", "Only some starts reach its moments, and DFT often gives such a metal moments that the real one lacks, so this one's may not be real."]}, "run_times": {"this_property": ["Drawing of randomly displaced supercells: 1 s on 4 vCPUs (AMD EPYC).", "r²SCAN single point, 86 runs (spin-polarised): from 1.8 min (30 atoms, 48 k-points) to 58 min (50 atoms, 4×4×4 k-mesh) on 16 vCPUs, summing to 9.1 h.", "phono3py and FourPhonon, phonon Boltzmann transport with three-phonon scattering and randomly sampled four-phonon processes, after a fit of force constants to given forces (5 atoms, 2,754 three-phonon q-points): 6.6 min on 16 vCPUs (AMD EPYC).", "Together these used 147 vCPU-hours."]}}